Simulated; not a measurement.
{"series": "F on O in β-Ga₂O₃", "what_changes": "the dopant's concentration, and with it the shape of its ordered array", "about": "These values are gathered from the members' own records, and the series may have further members that aren't given here. A pair of members is compared in the methods that have both. The methods disagree on it if two put it in opposite orders, each by more than any stated margin, and it's otherwise too close to tell if one is within that margin. Signs are counted likewise. A percentage is null where the mean size is within the margin. Agreement between methods doesn't show that they're right.", "quantities": [{"quantity": "free electrons for each dopant, with holes negative", "methods_and_checks": ["Plane-wave PAW calculations in VASP 6.6.1 (our patched build) of ordered supercells with the undoped lattice, on r²SCAN's structures (with rVV10 in a layered host), with no spin–orbit coupling. Our own script unfolds their bands onto the host's."], "members": [{"member": "1.11% of the O sites (6.3×10²⁰ cm⁻³)", "note": "It takes the site O 4i, beside 3 Ga (1 of them tetrahedral). Another site or form lies close, and the other methods might prefer it.", "r²SCAN": 1.0, "TASK": 1.0, "LAK": 1.0}, {"member": "1.67% of the O sites (9.5×10²⁰ cm⁻³)", "note": "It takes the site O 4i, beside 3 Ga (1 of them tetrahedral). Another site or form lies close, and the other methods might prefer it.", "HSE06": 1.0, "r²SCAN": 1.0, "TASK": 1.0, "LAK": 1.0}, {"member": "2.78% of the O sites (1.6×10²¹ cm⁻³)", "note": "It takes the site O 4i, beside 3 Ga (1 of them tetrahedral). Another site or form lies close, and the other methods might prefer it.", "HSE06": 1.0, "r²SCAN": 1.0, "TASK": 1.0, "LAK": 1.0}, {"member": "5.56% of the O sites (3.2×10²¹ cm⁻³)", "note": "It takes the site O 4i, beside 3 Ga (1 of them tetrahedral). Another site or form lies close, and the other methods might prefer it.", "HSE06": 1.0, "r²SCAN": 1.0, "TASK": 1.0, "LAK": 1.0}], "agreement": {"margin": 0.15, "all methods": {"on_each_member's_sign": {"agree": 4, "disagree": 0}, "on_each_pair's_order": {"agree": 0, "disagree": 0, "too_close_to_tell": 6}}, "TASK against r²SCAN": {"on_each_member's_sign": {"agree": 4, "disagree": 0}, "on_each_pair's_order": {"agree": 0, "disagree": 0, "too_close_to_tell": 6}, "mean_difference": 0.0, "mean_absolute_difference_as_percent_of_the_mean_size": 0.0, "mean_absolute_difference_in_changes_between_members_as_percent_of_their_mean_size": null}, "LAK against r²SCAN": {"on_each_member's_sign": {"agree": 4, "disagree": 0}, "on_each_pair's_order": {"agree": 0, "disagree": 0, "too_close_to_tell": 6}, "mean_difference": 0.0, "mean_absolute_difference_as_percent_of_the_mean_size": 0.0, "mean_absolute_difference_in_changes_between_members_as_percent_of_their_mean_size": null}, "HSE06 against r²SCAN": {"on_each_member's_sign": {"agree": 3, "disagree": 0}, "on_each_pair's_order": {"agree": 0, "disagree": 0, "too_close_to_tell": 3}, "mean_difference": 0.0, "mean_absolute_difference_as_percent_of_the_mean_size": 0.0, "mean_absolute_difference_in_changes_between_members_as_percent_of_their_mean_size": null}}}, {"quantity": "the change in the gap between the host's band edges, at the undoped lattice, in eV", "methods_and_checks": ["Plane-wave PAW calculations in VASP 6.6.1 (our patched build) of ordered supercells with the undoped lattice, on r²SCAN's structures (with rVV10 in a layered host), with no spin–orbit coupling. Our own script unfolds their bands onto the host's. None of these functionals has the carriers' dynamical screening, which narrows a real doped crystal's gap, and only the hybrid has part of their exchange. The gap's narrowing by carriers missed our check: for Si in β-Ga₂O₃ and Zn in GaAs, HSE06 gave only about 12% of that inferred from measurements, and the meta-GGAs about 5%. For 11 isovalent dopants in tetrahedral hosts and In₂O₃, HSE06's change of gap, with the lattice free, always had the measured sign, and a median error of 0.02 eV, or 18% (15 to 34% in the meta-GGAs). It missed our check on the differences between one host's dopants. The array's shape matters. For 147 dopants in two shapes of cell, scaled to one concentration, r²SCAN's change of gap differed by a median of 0.012 eV (28% of it), and for one in ten by over 0.04 eV, or more than its own size. The edges are the host's own, at a point 0.70 Å⁻¹ from Γ and at Γ, and each is the mean of any states that the dopant splits, at one k-point of the cell. Its own states, a split-off one or another valley may lie further into the gap."], "members": [{"member": "1.11% of the O sites (6.3×10²⁰ cm⁻³)", "note": "It takes the site O 4i, beside 3 Ga (1 of them tetrahedral). Another site or form lies close, and the other methods might prefer it.", "r²SCAN": -0.041, "TASK": -0.054, "LAK": -0.042}, {"member": "1.67% of the O sites (9.5×10²⁰ cm⁻³)", "note": "It takes the site O 4i, beside 3 Ga (1 of them tetrahedral). Another site or form lies close, and the other methods might prefer it.", "HSE06": -0.155, "r²SCAN": -0.059, "TASK": -0.077, "LAK": -0.06}, {"member": "2.78% of the O sites (1.6×10²¹ cm⁻³)", "note": "It takes the site O 4i, beside 3 Ga (1 of them tetrahedral). Another site or form lies close, and the other methods might prefer it.", "HSE06": -0.24, "r²SCAN": -0.091, "TASK": -0.117, "LAK": -0.092}, {"member": "5.56% of the O sites (3.2×10²¹ cm⁻³)", "note": "It takes the site O 4i, beside 3 Ga (1 of them tetrahedral). Another site or form lies close, and the other methods might prefer it.", "HSE06": -0.415, "r²SCAN": -0.161, "TASK": -0.213, "LAK": -0.164}], "agreement": {"margin": 0.01, "all methods": {"on_each_member's_sign": {"agree": 4, "disagree": 0}, "on_each_pair's_order": {"agree": 6, "disagree": 0}}, "TASK against r²SCAN": {"on_each_member's_sign": {"agree": 4, "disagree": 0}, "on_each_pair's_order": {"agree": 6, "disagree": 0}, "mean_difference": -0.0272, "mean_absolute_difference_as_percent_of_the_mean_size": 31.0, "mean_absolute_difference_in_changes_between_members_as_percent_of_their_mean_size": 31.9}, "LAK against r²SCAN": {"on_each_member's_sign": {"agree": 4, "disagree": 0}, "on_each_pair's_order": {"agree": 6, "disagree": 0}, "mean_difference": -0.0015, "mean_absolute_difference_as_percent_of_the_mean_size": 1.7, "mean_absolute_difference_in_changes_between_members_as_percent_of_their_mean_size": 1.5}, "HSE06 against r²SCAN": {"on_each_member's_sign": {"agree": 3, "disagree": 0}, "on_each_pair's_order": {"agree": 3, "disagree": 0}, "mean_difference": -0.166, "mean_absolute_difference_as_percent_of_the_mean_size": 160.5, "mean_absolute_difference_in_changes_between_members_as_percent_of_their_mean_size": 154.9}}}, {"quantity": "the change in the gap once the lattice is free, in eV", "methods_and_checks": ["Plane-wave PAW calculations in VASP 6.6.1 (our patched build) of ordered supercells with the undoped lattice, on r²SCAN's structures (with rVV10 in a layered host), with no spin–orbit coupling. Our own script unfolds their bands onto the host's. None of these functionals has the carriers' dynamical screening, which narrows a real doped crystal's gap, and only the hybrid has part of their exchange. The gap's narrowing by carriers missed our check: for Si in β-Ga₂O₃ and Zn in GaAs, HSE06 gave only about 12% of that inferred from measurements, and the meta-GGAs about 5%. For 11 isovalent dopants in tetrahedral hosts and In₂O₃, HSE06's change of gap, with the lattice free, always had the measured sign, and a median error of 0.02 eV, or 18% (15 to 34% in the meta-GGAs). It missed our check on the differences between one host's dopants. The array's shape matters. For 147 dopants in two shapes of cell, scaled to one concentration, r²SCAN's change of gap differed by a median of 0.012 eV (28% of it), and for one in ten by over 0.04 eV, or more than its own size. The edges are the host's own, at a point 0.70 Å⁻¹ from Γ and at Γ, and each is the mean of any states that the dopant splits, at one k-point of the cell. Its own states, a split-off one or another valley may lie further into the gap. To that is added the undoped host's change of gap, in r²SCAN, under the strain that would free the doped cell."], "members": [{"member": "1.11% of the O sites (6.3×10²⁰ cm⁻³)", "note": "It takes the site O 4i, beside 3 Ga (1 of them tetrahedral). Another site or form lies close, and the other methods might prefer it.", "r²SCAN": -0.08, "TASK": -0.093, "LAK": -0.081}, {"member": "1.67% of the O sites (9.5×10²⁰ cm⁻³)", "note": "It takes the site O 4i, beside 3 Ga (1 of them tetrahedral). Another site or form lies close, and the other methods might prefer it.", "HSE06": -0.213, "r²SCAN": -0.117, "TASK": -0.136, "LAK": -0.119}, {"member": "2.78% of the O sites (1.6×10²¹ cm⁻³)", "note": "It takes the site O 4i, beside 3 Ga (1 of them tetrahedral). Another site or form lies close, and the other methods might prefer it.", "HSE06": -0.335, "r²SCAN": -0.186, "TASK": -0.213, "LAK": -0.187}, {"member": "5.56% of the O sites (3.2×10²¹ cm⁻³)", "note": "It takes the site O 4i, beside 3 Ga (1 of them tetrahedral). Another site or form lies close, and the other methods might prefer it.", "HSE06": -0.597, "r²SCAN": -0.344, "TASK": -0.395, "LAK": -0.346}], "agreement": {"margin": 0.01, "all methods": {"on_each_member's_sign": {"agree": 4, "disagree": 0}, "on_each_pair's_order": {"agree": 6, "disagree": 0}}, "TASK against r²SCAN": {"on_each_member's_sign": {"agree": 4, "disagree": 0}, "on_each_pair's_order": {"agree": 6, "disagree": 0}, "mean_difference": -0.0275, "mean_absolute_difference_as_percent_of_the_mean_size": 15.1, "mean_absolute_difference_in_changes_between_members_as_percent_of_their_mean_size": 14.2}, "LAK against r²SCAN": {"on_each_member's_sign": {"agree": 4, "disagree": 0}, "on_each_pair's_order": {"agree": 6, "disagree": 0}, "mean_difference": -0.0015, "mean_absolute_difference_as_percent_of_the_mean_size": 0.8, "mean_absolute_difference_in_changes_between_members_as_percent_of_their_mean_size": 0.5}, "HSE06 against r²SCAN": {"on_each_member's_sign": {"agree": 3, "disagree": 0}, "on_each_pair's_order": {"agree": 3, "disagree": 0}, "mean_difference": -0.166, "mean_absolute_difference_as_percent_of_the_mean_size": 77.0, "mean_absolute_difference_in_changes_between_members_as_percent_of_their_mean_size": 69.2}}}, {"quantity": "the Fermi level's depth into the conduction band, in eV", "methods_and_checks": ["Plane-wave PAW calculations in VASP 6.6.1 (our patched build) of ordered supercells with the undoped lattice, on r²SCAN's structures (with rVV10 in a layered host), with no spin–orbit coupling. Our own script unfolds their bands onto the host's. The rise of the absorption edge, or of the Fermi level over the valence edge, missed our check: for 10 donors in oxides and GaN, HSE06's was always above the measured one, by a median of 0.24 eV, or 82%, and the meta-GGAs' by 0.23 to 0.29 eV. It had the right order in 39 of the 41 pairs of one lab's samples that differ by over 0.05 eV. Between two shapes of cell, for 120 donors and acceptors in r²SCAN, the dopant's effect on the Fermi level differed by a median of 0.006 eV (2% of its depth), and for one in ten by over 0.04 eV (9%). Its effect on the mass differed by under 4% of the mass for nine in ten."], "members": [{"member": "1.11% of the O sites (6.3×10²⁰ cm⁻³)", "note": "It takes the site O 4i, beside 3 Ga (1 of them tetrahedral). Another site or form lies close, and the other methods might prefer it.", "r²SCAN": 0.835, "TASK": 0.772, "LAK": 0.816}, {"member": "1.67% of the O sites (9.5×10²⁰ cm⁻³)", "note": "It takes the site O 4i, beside 3 Ga (1 of them tetrahedral). Another site or form lies close, and the other methods might prefer it.", "HSE06": 1.062, "r²SCAN": 1.036, "TASK": 0.965, "LAK": 1.016}, {"member": "2.78% of the O sites (1.6×10²¹ cm⁻³)", "note": "It takes the site O 4i, beside 3 Ga (1 of them tetrahedral). Another site or form lies close, and the other methods might prefer it.", "HSE06": 1.414, "r²SCAN": 1.345, "TASK": 1.269, "LAK": 1.324}, {"member": "5.56% of the O sites (3.2×10²¹ cm⁻³)", "note": "It takes the site O 4i, beside 3 Ga (1 of them tetrahedral). Another site or form lies close, and the other methods might prefer it.", "HSE06": 1.969, "r²SCAN": 1.842, "TASK": 1.761, "LAK": 1.825}], "agreement": {"margin": 0.03, "all methods": {"on_each_member's_sign": {"agree": 4, "disagree": 0}, "on_each_pair's_order": {"agree": 6, "disagree": 0}}, "TASK against r²SCAN": {"on_each_member's_sign": {"agree": 4, "disagree": 0}, "on_each_pair's_order": {"agree": 6, "disagree": 0}, "mean_difference": -0.0728, "mean_absolute_difference_as_percent_of_the_mean_size": 5.8, "mean_absolute_difference_in_changes_between_members_as_percent_of_their_mean_size": 1.8}, "LAK against r²SCAN": {"on_each_member's_sign": {"agree": 4, "disagree": 0}, "on_each_pair's_order": {"agree": 6, "disagree": 0}, "mean_difference": -0.0193, "mean_absolute_difference_as_percent_of_the_mean_size": 1.5, "mean_absolute_difference_in_changes_between_members_as_percent_of_their_mean_size": 0.4}, "HSE06 against r²SCAN": {"on_each_member's_sign": {"agree": 3, "disagree": 0}, "on_each_pair's_order": {"agree": 3, "disagree": 0}, "mean_difference": 0.074, "mean_absolute_difference_as_percent_of_the_mean_size": 5.3, "mean_absolute_difference_in_changes_between_members_as_percent_of_their_mean_size": 12.5}}}, {"quantity": "the electrons' optical mass, in free electron masses", "methods_and_checks": ["Plane-wave PAW calculations in VASP 6.6.1 (our patched build) of ordered supercells with the undoped lattice, on r²SCAN's structures (with rVV10 in a layered host), with no spin–orbit coupling. Our own script unfolds their bands onto the host's. The masses missed our check against measured plasma energies: for 10 pairs of host and dopant, HSE06's median error was 32%, and the meta-GGAs' 19 to 34%. In HSE06, Mo in In₂O₃ got no mass, and counts as a miss. P in Ge was within 1%, Sn in In₂O₃ about 10% too light, C in GaAs 45% too heavy, and Nb in SrTiO₃ 65% too light. Two labs' masses for Al in ZnO themselves differ by a factor of 1.8. Between two shapes of cell, for 120 donors and acceptors in r²SCAN, the dopant's effect on the Fermi level differed by a median of 0.006 eV (2% of its depth), and for one in ten by over 0.04 eV (9%). Its effect on the mass differed by under 4% of the mass for nine in ten."], "members": [{"member": "1.11% of the O sites (6.3×10²⁰ cm⁻³)", "note": "It takes the site O 4i, beside 3 Ga (1 of them tetrahedral). Another site or form lies close, and the other methods might prefer it.", "r²SCAN": 0.389, "TASK": 0.405, "LAK": 0.393}, {"member": "1.67% of the O sites (9.5×10²⁰ cm⁻³)", "note": "It takes the site O 4i, beside 3 Ga (1 of them tetrahedral). Another site or form lies close, and the other methods might prefer it.", "HSE06": 0.405, "r²SCAN": 0.427, "TASK": 0.44, "LAK": 0.429}, {"member": "2.78% of the O sites (1.6×10²¹ cm⁻³)", "note": "It takes the site O 4i, beside 3 Ga (1 of them tetrahedral). Another site or form lies close, and the other methods might prefer it.", "HSE06": 0.452, "r²SCAN": 0.486, "TASK": 0.493, "LAK": 0.485}, {"member": "5.56% of the O sites (3.2×10²¹ cm⁻³)", "note": "It takes the site O 4i, beside 3 Ga (1 of them tetrahedral). Another site or form lies close, and the other methods might prefer it.", "HSE06": 0.542, "r²SCAN": 0.597, "TASK": 0.602, "LAK": 0.589}], "agreement": {"margin": 0.04, "all methods": {"on_each_member's_sign": {"agree": 4, "disagree": 0}, "on_each_pair's_order": {"agree": 5, "disagree": 0, "too_close_to_tell": 1}}, "TASK against r²SCAN": {"on_each_member's_sign": {"agree": 4, "disagree": 0}, "on_each_pair's_order": {"agree": 5, "disagree": 0, "too_close_to_tell": 1}, "mean_difference": 0.0103, "mean_absolute_difference_as_percent_of_the_mean_size": 2.2, "mean_absolute_difference_in_changes_between_members_as_percent_of_their_mean_size": 5.7}, "LAK against r²SCAN": {"on_each_member's_sign": {"agree": 4, "disagree": 0}, "on_each_pair's_order": {"agree": 5, "disagree": 0, "too_close_to_tell": 1}, "mean_difference": -0.00075, "mean_absolute_difference_as_percent_of_the_mean_size": 0.8, "mean_absolute_difference_in_changes_between_members_as_percent_of_their_mean_size": 5.7}, "HSE06 against r²SCAN": {"on_each_member's_sign": {"agree": 3, "disagree": 0}, "on_each_pair's_order": {"agree": 3, "disagree": 0}, "mean_difference": -0.037, "mean_absolute_difference_as_percent_of_the_mean_size": 7.4, "mean_absolute_difference_in_changes_between_members_as_percent_of_their_mean_size": 19.4}}}, {"quantity": "the electrons' optical mass over that of the undoped host's rigid bands with as many, less one, in %", "methods_and_checks": ["Plane-wave PAW calculations in VASP 6.6.1 (our patched build) of ordered supercells with the undoped lattice, on r²SCAN's structures (with rVV10 in a layered host), with no spin–orbit coupling. Our own script unfolds their bands onto the host's. Between two shapes of cell, for 120 donors and acceptors in r²SCAN, the dopant's effect on the Fermi level differed by a median of 0.006 eV (2% of its depth), and for one in ten by over 0.04 eV (9%). Its effect on the mass differed by under 4% of the mass for nine in ten."], "members": [{"member": "1.11% of the O sites (6.3×10²⁰ cm⁻³)", "note": "It takes the site O 4i, beside 3 Ga (1 of them tetrahedral). Another site or form lies close, and the other methods might prefer it.", "r²SCAN": 0.0, "TASK": 0.0, "LAK": 0.0}, {"member": "1.67% of the O sites (9.5×10²⁰ cm⁻³)", "note": "It takes the site O 4i, beside 3 Ga (1 of them tetrahedral). Another site or form lies close, and the other methods might prefer it.", "HSE06": -2.0, "r²SCAN": 0.0, "TASK": 0.0, "LAK": 0.0}, {"member": "2.78% of the O sites (1.6×10²¹ cm⁻³)", "note": "It takes the site O 4i, beside 3 Ga (1 of them tetrahedral). Another site or form lies close, and the other methods might prefer it.", "HSE06": -3.0, "r²SCAN": 0.0, "TASK": 0.0, "LAK": 0.0}, {"member": "5.56% of the O sites (3.2×10²¹ cm⁻³)", "note": "It takes the site O 4i, beside 3 Ga (1 of them tetrahedral). Another site or form lies close, and the other methods might prefer it.", "HSE06": -4.0, "r²SCAN": 1.0, "TASK": 1.0, "LAK": 1.0}], "agreement": {"margin": 8.0, "all methods": {"on_each_member's_sign": {"agree": 0, "disagree": 0, "too_close_to_tell": 4}, "on_each_pair's_order": {"agree": 0, "disagree": 0, "too_close_to_tell": 6}}, "TASK against r²SCAN": {"on_each_member's_sign": {"agree": 0, "disagree": 0, "too_close_to_tell": 4}, "on_each_pair's_order": {"agree": 0, "disagree": 0, "too_close_to_tell": 6}, "mean_difference": 0.0, "mean_absolute_difference_as_percent_of_the_mean_size": null, "mean_absolute_difference_in_changes_between_members_as_percent_of_their_mean_size": null}, "LAK against r²SCAN": {"on_each_member's_sign": {"agree": 0, "disagree": 0, "too_close_to_tell": 4}, "on_each_pair's_order": {"agree": 0, "disagree": 0, "too_close_to_tell": 6}, "mean_difference": 0.0, "mean_absolute_difference_as_percent_of_the_mean_size": null, "mean_absolute_difference_in_changes_between_members_as_percent_of_their_mean_size": null}, "HSE06 against r²SCAN": {"on_each_member's_sign": {"agree": 0, "disagree": 0, "too_close_to_tell": 3}, "on_each_pair's_order": {"agree": 0, "disagree": 0, "too_close_to_tell": 3}, "mean_difference": -3.33, "mean_absolute_difference_as_percent_of_the_mean_size": null, "mean_absolute_difference_in_changes_between_members_as_percent_of_their_mean_size": null}}}, {"quantity": "the rise of the vertical absorption edge with electrons, at the undoped lattice, in eV", "methods_and_checks": ["Plane-wave PAW calculations in VASP 6.6.1 (our patched build) of ordered supercells with the undoped lattice, on r²SCAN's structures (with rVV10 in a layered host), with no spin–orbit coupling. Our own script unfolds their bands onto the host's. None of these functionals has the carriers' dynamical screening, which narrows a real doped crystal's gap, and only the hybrid has part of their exchange. The rise of the absorption edge, or of the Fermi level over the valence edge, missed our check: for 10 donors in oxides and GaN, HSE06's was always above the measured one, by a median of 0.24 eV, or 82%, and the meta-GGAs' by 0.23 to 0.29 eV. It had the right order in 39 of the 41 pairs of one lab's samples that differ by over 0.05 eV."], "members": [{"member": "1.11% of the O sites (6.3×10²⁰ cm⁻³)", "note": "It takes the site O 4i, beside 3 Ga (1 of them tetrahedral). Another site or form lies close, and the other methods might prefer it.", "r²SCAN": 0.796, "TASK": 0.721, "LAK": 0.775}, {"member": "1.67% of the O sites (9.5×10²⁰ cm⁻³)", "note": "It takes the site O 4i, beside 3 Ga (1 of them tetrahedral). Another site or form lies close, and the other methods might prefer it.", "HSE06": 0.916, "r²SCAN": 0.98, "TASK": 0.891, "LAK": 0.958}, {"member": "2.78% of the O sites (1.6×10²¹ cm⁻³)", "note": "It takes the site O 4i, beside 3 Ga (1 of them tetrahedral). Another site or form lies close, and the other methods might prefer it.", "HSE06": 1.188, "r²SCAN": 1.26, "TASK": 1.159, "LAK": 1.237}, {"member": "5.56% of the O sites (3.2×10²¹ cm⁻³)", "note": "It takes the site O 4i, beside 3 Ga (1 of them tetrahedral). Another site or form lies close, and the other methods might prefer it.", "HSE06": 1.576, "r²SCAN": 1.692, "TASK": 1.552, "LAK": 1.67}], "agreement": {"margin": 0.03, "all methods": {"on_each_member's_sign": {"agree": 4, "disagree": 0}, "on_each_pair's_order": {"agree": 6, "disagree": 0}}, "TASK against r²SCAN": {"on_each_member's_sign": {"agree": 4, "disagree": 0}, "on_each_pair's_order": {"agree": 6, "disagree": 0}, "mean_difference": -0.101, "mean_absolute_difference_as_percent_of_the_mean_size": 8.6, "mean_absolute_difference_in_changes_between_members_as_percent_of_their_mean_size": 7.0}, "LAK against r²SCAN": {"on_each_member's_sign": {"agree": 4, "disagree": 0}, "on_each_pair's_order": {"agree": 6, "disagree": 0}, "mean_difference": -0.022, "mean_absolute_difference_as_percent_of_the_mean_size": 1.9, "mean_absolute_difference_in_changes_between_members_as_percent_of_their_mean_size": 0.2}, "HSE06 against r²SCAN": {"on_each_member's_sign": {"agree": 3, "disagree": 0}, "on_each_pair's_order": {"agree": 3, "disagree": 0}, "mean_difference": -0.084, "mean_absolute_difference_as_percent_of_the_mean_size": 6.4, "mean_absolute_difference_in_changes_between_members_as_percent_of_their_mean_size": 7.3}}}, {"quantity": "the lattice's mean linear strain over the dopants' density, in Å³", "methods_and_checks": ["r²SCAN in VASP 6.6.1 (our patched build): the stress of an ordered supercell, relaxed at the undoped lattice, over the host's stiffness. Against measured lattices, for 17 dopants in Si, Ge, diamond, GaAs, GaSb and two oxides, the median error in the strain over the dopants' density was 0.25 Å³, or 9%, with every sign right, which passed our check. In those oxides, Nb's in SrTiO₃ was 1% too large, and Sn's in In₂O₃ 37% too small. It has no layered host."], "members": [{"member": "1.11% of the O sites (6.3×10²⁰ cm⁻³)", "note": "It takes the site O 4i, beside 3 Ga (1 of them tetrahedral). Another site or form lies close, and the other methods might prefer it.", "r²SCAN": 2.6}, {"member": "1.67% of the O sites (9.5×10²⁰ cm⁻³)", "note": "It takes the site O 4i, beside 3 Ga (1 of them tetrahedral). Another site or form lies close, and the other methods might prefer it.", "r²SCAN": 2.56}, {"member": "2.78% of the O sites (1.6×10²¹ cm⁻³)", "note": "It takes the site O 4i, beside 3 Ga (1 of them tetrahedral). Another site or form lies close, and the other methods might prefer it.", "r²SCAN": 2.52}, {"member": "5.56% of the O sites (3.2×10²¹ cm⁻³)", "note": "It takes the site O 4i, beside 3 Ga (1 of them tetrahedral). Another site or form lies close, and the other methods might prefer it.", "r²SCAN": 2.4}]}]}